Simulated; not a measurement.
{"formula": "Ca5AuGa2", "space_group": "I4/mcm", "property": "optical response and colour of a metal", "method": {"name": "r²SCAN", "program": "dft", "known_error": "In our tests on 21 metals, its reflectance near 633 nm missed the measured one by 4 percentage points in the median, but by 19 to 28 in copper, TiN and AuAl₂, and in an earlier test by 38 in VN."}, "notes": ["The spectrum is that of independent particles, without local fields or spin–orbit coupling. The free electrons' damping isn't calculated, but taken as 0.1 eV. The transitions between bands are smeared by 0.1 eV, and their lifetimes, which would smooth peaks and dips, are left out.", "A reflectance is a flat surface's at normal incidence, and the colour is that of its mirror reflection in daylight. They and ε are means over polarisations. The film is free-standing and has that mean ε, and the sunlight is AM1.5G. The sphere is far smaller than the wavelength, and a value for a range is a mean over photon energy. The dip is the lowest clear local minimum from 390 to 750 nm, and its place is only rough.", "The lowest plasmon is taken as the first energy at which ε₁ rises through zero with an ε₂ under 2, or under 5 if that zero is sharp. The strongest peak of energy loss can lie far higher."], "structure": {"cell": {"a": 7.797, "c": 15.007}, "sites": [["Ca", "4c", 0, 0, 0], ["Ca", "16l", 0.1744, 0.6744, 0.1445], ["Au", "4a", 0, 0, 0.25], ["Ga", "8h", 0.3867, 0.8867, 0]], "relaxed_in": "r²SCAN", "starting_structure": "a calculated one from the Alexandria database"}, "values": {"unscreened_plasma_energy_of_free_electrons_eV": 2.42, "polarisation_of_plasmon_and_onset": "none, as they are those of the mean ε", "lowest_plasmon_eV": 3.61, "interband_onset_eV": null, "width_of_clear_window_above_plasmon_eV": 0.0, "reflectance_percent": {"450 nm": 67, "550 nm": 63, "633 nm": 57, "650 nm": 57}, "permittivity_at_633_nm": {"ε1": -5.4, "ε2": 14}, "dip_in_reflectance": {"wavelength_nm": 630, "reflectance_percent": 57}, "interband_ε2": {"0.5 eV": 69, "0.75 eV": 39, "1 eV": 29, "1.25 eV": 20, "1.5 eV": 21, "2 eV": 14, "3 eV": 2.9, "5 eV": 5.8}, "plasmonic_quality_−ε1/ε2_at_633_nm": 0.39, "colour_CIELAB": {"L*": 83, "a*": -3, "b*": -4, "C*": 4}, "sunlight_absorbed_by_an_opaque_piece_percent": 38, "daylight_through_a_10_nm_film_percent": 34, "width_of_hyperbolic_range_eV": 0.0, "absorption_of_a_small_sphere_in_water_um2_per_um3": {"400 to 700 nm": 41, "700 to 1350 nm": 7.1}, "mean_interband_ε2_from_800_to_2500_nm": 32}, "ground_state": {"method": "r²SCAN", "program": "dft", "energy_above_hull_meV_per_atom": 32, "magnetic_order": "none"}, "notes_on_the_results": {"notes": ["The free electrons' plasma energy is 2.42 eV (2.4 across c and 2.5 along c). With the transitions between bands, the lowest plasmon lies at 3.61 eV, where the mean ε₁ rises through zero and ε₂, with the free electrons' part, is 1.8. By axis, the lowest plasmons are: 3.65 eV across c and 3.55 eV along c.", "Up to 8 eV, the mean ε₂ of the transitions between bands has a local peak of 5.8 at 4.8 eV. It is already over 1 at 0.3 eV, the lowest energy that is looked at, so no onset is given. It is over 1 at the plasmon, so no clear window, in which it would stay under 1, opens there.", "At 633 nm, depending on the polarisation, it reflects 58% across c and 54% along c, a contrast of 4 points.", "Between 0.5 and 5 eV, a small sphere of it in water absorbs with its most prominent peak at 3.14 eV, where its cross-section for each volume is 128 μm² per μm³ and ε is −2.7 + 2.3i for the polarisation that absorbs most. The sphere's plasmon needs ε₁ near −3.5 and a small ε₂.", "From 4.93 eV to 5.29 eV, ε₁ is negative for one polarisation and positive for another, and that is the widest of several such stretches. But to count as hyperbolic it has to be larger in size than ε₂ in both, and no such range is 0.05 eV wide. Within that stretch it comes nearest at 5.08 eV, where ε is 0.83 + 6.0i across c and −0.70 + 5.2i along c."]}, "run_times": {"this_property": ["r²SCAN single point with independent-particle optics (16 atoms, 147 k-points, 271 bands, k·p interpolation between the k-points): 2.9 min on 4 vCPUs (AMD EPYC)."]}}